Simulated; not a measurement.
{"formula": "AgZn2GaSe4", "space_group": "I-42m", "property": "surface energy and band edges", "of": {"face": "(1 1 0)", "terminations": ["AgGaSe2, with Se at 1.93 Å beneath it as cut", "Se, with 2 Zn at 0.13 Å beneath it as cut"]}, "method": {"name": "r²SCAN on a slab, with HSE06 for the band edges that are marked so", "program": "dft", "known_error": "In our tests on ten faces, ionisation energies were on average 0.4 eV off in HSE06 and 0.8 in r²SCAN, and up to 1.1 and 1.7 too low (MgO), and seven faces' affinities 0.3 and 0.4 eV off on average, and up to 0.9 and 1.2; the surface energy is untested."}, "notes": ["The cut breaks 4.3 Zn–Se (2.47 Å), 2.2 Ag–Se (2.62 Å) and 2.2 Ga–Se (2.42 Å) bonds per nm², for the two new faces together.", "The slab's two sides differ, so its energy and stress are their means, and any pair of numbers is in the order of the terminations.", "The slab is bare and stoichiometric. A learned potential (PET-OMat) chose its cut and starting positions, from which r²SCAN relaxed it, with its middle held. A reconstruction may have been missed.", "The remaining notes are on the crystal's structure and ground state.", "r²SCAN puts Cu's and Ag's filled d levels too high, so such a compound's gap is typically 0.6 to 1.1 eV too narrow, and can close."], "caution": "The crystal's structure or ground state is in some doubt; see the notes after the results.", "structure": {"cell": {"a": 5.823, "c": 11.212}, "sites": [["Ag", "2a", 0, 0, 0], ["Zn", "4d", 0, 0.5, 0.25], ["Ga", "2b", 0, 0, 0.5], ["Se", "8i", 0.2346, 0.2346, 0.3707]], "relaxed_in": "r²SCAN", "starting_structure": "a calculated one from the Materials Project", "slab": {"atoms": 40, "thickness_A": 20.6, "surface_cell": {"a": 6.96, "b": 6.96, "gamma": 107.4}}}, "values": {"mean_surface_energy_J_per_m2": 0.38, "ionisation_energy_eV": [5.72, 5.9], "electron_affinity_eV": [4.45, 4.63], "ionisation_energy_hse06_eV": [6.09, 6.28], "electron_affinity_hse06_eV": [4.25, 4.44], "mean_tensile_surface_stress_averaged_over_directions_N_per_m": 0.5, "outer_atoms_move_out_from_slab_middle_A": [{"Se": 0.12, "Ag": -0.47, "Ga": -0.53}, {"Se": 0.41}]}, "ground_state": {"method": "r²SCAN", "program": "dft", "energy_above_hull_meV_per_atom": 9, "magnetic_order": "none"}, "notes_on_the_results": {"notes": ["The remaining notes are on the crystal's structure and ground state.", "Learned potentials relaxed some other structures of this formula and put them higher, and DFT didn't calculate them, so one may still be lower."]}, "run_times": {"this_property": ["The learned potential PET-OMat, first guess at the structure, which DFT may not use (8 atoms): 10 s on 4 vCPUs (AMD EPYC).", "The learned potential PET-OMat, screening and relaxations of candidate slabs, 3 runs (at most 128 atoms): from 47 s (1 face) to 3.9 min (13 faces) on 16 vCPUs (AMD EPYC), summing to 5.5 min.", "r²SCAN single point, 4 runs (cell with vacuum): from 22 s (40 atoms, 9 k-points) to 69 s (64 atoms, 8 k-points) on 16 vCPUs (AMD EPYC), summing to 2.6 min.", "r²SCAN single point, 9 runs: from 7 s (8 atoms, 54 k-points) to 1.7 min (48 atoms, 3 k-points, cell with vacuum) on 4 vCPUs, summing to 7.0 min.", "r²SCAN relaxation in a fixed cell, 6 runs (cell with vacuum): from 14 s (32 atoms, 9 k-points, 2 steps) to 90 s (64 atoms, 6 k-points, 6 steps) on 16 vCPUs (AMD EPYC), summing to 3.7 min.", "r²SCAN single point with band energies, 3 runs (cell with vacuum): from 45 s (40 atoms, 9 k-points, bands at 13 k-points) to 3.3 min (64 atoms, 8 k-points, bands at 18 k-points) on 16 vCPUs (AMD EPYC), summing to 4.9 min.", "r²SCAN single point with band energies (8 atoms, 75 k-points, bands at 1 k-point): 10 s on 4 vCPUs (AMD EPYC).", "HSE06 single point (8 atoms, 75 k-points): 17 s on 16 vCPUs (AMD EPYC).", "HSE06 single point, 2 runs (24 atoms, cell with vacuum): 4.5 min (4 k-points) and 4.6 min (9 k-points) on 16 vCPUs (AMD EPYC).", "HSE06 single point (48 atoms, 3 k-points, cell with vacuum): 15 min on 32 vCPUs (AMD EPYC).", "Together these used 15 vCPU-hours.", "These runs were for 3 cuts of its faces together."]}}